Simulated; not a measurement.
{"series": "Responses to fields and strains: HfO2 with 2n La on cation sites and n anion vacancies, in a cell of 32 formula units, as a (111) film at -2% strain", "what_changes": "the number n", "about": "These values are gathered from the members' own records, and the series may have further members that aren't given here. A pair of members is compared in the methods that have both. The methods disagree on it if two put it in opposite orders, each by more than any stated margin, and it's otherwise too close to tell if one is within that margin. Signs are counted likewise. A percentage is null where the mean size is within the margin. Agreement between methods doesn't show that they're right.", "quantities": [{"quantity": "the polar phase's static permittivity normal to the film", "methods_and_checks": ["DFT, for one domain at 0 K, from structures that the learned potential PET-MAD proposed. Each functional has its own relaxations. Against measurements, the static permittivity of stress-free cells in r²SCAN+rVV10 had errors of −31 to +145% (8 values) in HfO2 and its alloys and −11 to +27% (6 values) in ZrO2 and its alloys."], "members": [{"member": "n = 0 (Hf32O64)", "r²SCAN+rVV10": 21.3, "r²SCAN": 21.9, "PBEsol": 22.6, "LDA": 21.4}, {"member": "n = 1 (Hf30La2O63)", "r²SCAN+rVV10": 23.7, "r²SCAN": 24.2, "PBEsol": 25.3, "LDA": 22.8}, {"member": "n = 2 (Hf28La4O62)", "note": "No value in r²SCAN+rVV10. It distorted past our own limits for counting it as that phase, or changed its variant."}], "agreement": {"margin": 0.2, "all methods": {"on_each_member's_sign": {"agree": 2, "disagree": 0}, "on_each_pair's_order": {"agree": 1, "disagree": 0}}, "r²SCAN against r²SCAN+rVV10": {"on_each_member's_sign": {"agree": 2, "disagree": 0}, "on_each_pair's_order": {"agree": 1, "disagree": 0}, "mean_difference": 0.55, "mean_absolute_difference_as_percent_of_the_mean_size": 2.4, "mean_absolute_difference_in_changes_between_members_as_percent_of_their_mean_size": 4.2}, "PBEsol against r²SCAN+rVV10": {"on_each_member's_sign": {"agree": 2, "disagree": 0}, "on_each_pair's_order": {"agree": 1, "disagree": 0}, "mean_difference": 1.45, "mean_absolute_difference_as_percent_of_the_mean_size": 6.4, "mean_absolute_difference_in_changes_between_members_as_percent_of_their_mean_size": 12.5}, "LDA against r²SCAN+rVV10": {"on_each_member's_sign": {"agree": 2, "disagree": 0}, "on_each_pair's_order": {"agree": 1, "disagree": 0}, "mean_difference": -0.4, "mean_absolute_difference_as_percent_of_the_mean_size": 2.2, "mean_absolute_difference_in_changes_between_members_as_percent_of_their_mean_size": 41.7}}}, {"quantity": "the polar phase's e33, in C/m²", "methods_and_checks": ["DFT, for one domain at 0 K, from structures that the learned potential PET-MAD proposed. Each functional has its own relaxations. Signs are for an axis along the polarisation, as counted from the fluorite structure. This quantity wasn't checked against measurements in HfO2 or ZrO2."], "members": [{"member": "n = 0 (Hf32O64)", "r²SCAN+rVV10": -1.75, "r²SCAN": -1.55, "PBEsol": -1.67, "LDA": -1.88}, {"member": "n = 1 (Hf30La2O63)", "r²SCAN+rVV10": -1.85, "r²SCAN": -1.4, "PBEsol": -1.76, "LDA": -1.94}, {"member": "n = 2 (Hf28La4O62)", "note": "No value in r²SCAN+rVV10. It distorted past our own limits for counting it as that phase, or changed its variant."}], "agreement": {"margin": 0.015, "all methods": {"on_each_member's_sign": {"agree": 2, "disagree": 0}, "on_each_pair's_order": {"agree": 0, "disagree": 1}}, "r²SCAN against r²SCAN+rVV10": {"on_each_member's_sign": {"agree": 2, "disagree": 0}, "on_each_pair's_order": {"agree": 0, "disagree": 1}, "mean_difference": 0.325, "mean_absolute_difference_as_percent_of_the_mean_size": 18.1, "mean_absolute_difference_in_changes_between_members_as_percent_of_their_mean_size": 250.0}, "PBEsol against r²SCAN+rVV10": {"on_each_member's_sign": {"agree": 2, "disagree": 0}, "on_each_pair's_order": {"agree": 1, "disagree": 0}, "mean_difference": 0.085, "mean_absolute_difference_as_percent_of_the_mean_size": 4.7, "mean_absolute_difference_in_changes_between_members_as_percent_of_their_mean_size": 10.0}, "LDA against r²SCAN+rVV10": {"on_each_member's_sign": {"agree": 2, "disagree": 0}, "on_each_pair's_order": {"agree": 1, "disagree": 0}, "mean_difference": -0.11, "mean_absolute_difference_as_percent_of_the_mean_size": 6.1, "mean_absolute_difference_in_changes_between_members_as_percent_of_their_mean_size": 40.0}}}, {"quantity": "the polar phase's d33 with its plane clamped, in pm/V", "methods_and_checks": ["DFT, for one domain at 0 K, from structures that the learned potential PET-MAD proposed. Each functional has its own relaxations. Signs are for an axis along the polarisation, as counted from the fluorite structure. This quantity wasn't checked against measurements in HfO2 or ZrO2."], "members": [{"member": "n = 0 (Hf32O64)", "r²SCAN+rVV10": -2.49, "r²SCAN": -2.71, "PBEsol": -2.52, "LDA": -2.19}, {"member": "n = 1 (Hf30La2O63)", "r²SCAN+rVV10": -6.81, "r²SCAN": -5.96, "PBEsol": -7.05, "LDA": -4.19}, {"member": "n = 2 (Hf28La4O62)", "note": "No value in r²SCAN+rVV10. It distorted past our own limits for counting it as that phase, or changed its variant."}], "agreement": {"margin": 0.05, "all methods": {"on_each_member's_sign": {"agree": 2, "disagree": 0}, "on_each_pair's_order": {"agree": 1, "disagree": 0}}, "r²SCAN against r²SCAN+rVV10": {"on_each_member's_sign": {"agree": 2, "disagree": 0}, "on_each_pair's_order": {"agree": 1, "disagree": 0}, "mean_difference": 0.315, "mean_absolute_difference_as_percent_of_the_mean_size": 11.5, "mean_absolute_difference_in_changes_between_members_as_percent_of_their_mean_size": 24.8}, "PBEsol against r²SCAN+rVV10": {"on_each_member's_sign": {"agree": 2, "disagree": 0}, "on_each_pair's_order": {"agree": 1, "disagree": 0}, "mean_difference": -0.135, "mean_absolute_difference_as_percent_of_the_mean_size": 2.9, "mean_absolute_difference_in_changes_between_members_as_percent_of_their_mean_size": 4.9}, "LDA against r²SCAN+rVV10": {"on_each_member's_sign": {"agree": 2, "disagree": 0}, "on_each_pair's_order": {"agree": 1, "disagree": 0}, "mean_difference": 1.46, "mean_absolute_difference_as_percent_of_the_mean_size": 31.4, "mean_absolute_difference_in_changes_between_members_as_percent_of_their_mean_size": 53.7}}}]}